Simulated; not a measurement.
{"formula": "MgIr2B2", "space_group": "Fddd", "property": "plasma frequency and Fermi velocity", "method": {"name": "r²SCAN", "program": "The DFT code and BoltzTraP2 26.3.1", "known_error": "In our tests on 28 metals, its plasma frequencies missed the measured ones by 13% in the median and were mostly too high, most of all in the magnets Fe and FeSn, at 1.7 and 2.6 times the measured."}, "notes": ["BoltzTraP2 interpolated the bands from 14656 irreducible k-points. The sums over the Fermi surface are at 300 K, without spin–orbit coupling. The plasma frequency is Drude's, unscreened. All electrons are taken to have one mean free path λ, which isn't calculated. Correlations that make electrons heavier are left out."], "values": {"plasma_frequency_eV": 2.09, "rms_fermi_velocity_1e5_m_per_s": 5.53, "resistivity_times_mean_free_path_1e-16_ohm_m2": 67.2, "lowest_plasma_frequency_eV": 1.07, "highest_plasma_frequency_eV": 2.98, "resistivity_times_mean_free_path_along_best_axis_1e-16_ohm_m2": 34.9, "resistivity_times_mean_free_path_along_worst_axis_1e-16_ohm_m2": 202}, "structure": {"origin_choice": 2, "cell": {"a": 5.241, "b": 9.266, "c": 11.28}, "sites": [["Mg", "8a", 0.125, 0.125, 0.125], ["Ir", "16g", 0.125, 0.125, 0.5009], ["B", "16f", 0.125, 0.4488, 0.125]], "relaxed_in": "r²SCAN", "starting_structure": "a calculated one, made by putting other elements into a structure from the Materials Project or the Crystallography Open Database and relaxing it with the learned potential PET-OMat"}, "ground_state": {"method": "r²SCAN", "program": "dft", "energy_above_hull_meV_per_atom": 0, "magnetic_order": "none"}, "notes_on_the_results": {"notes": ["The plasma frequency is 2.98 eV along b, 1.74 along c and 1.07 along a, with a root mean square of 2.09. On their own k-mesh, these sums have 0.075 states per eV and atom at the Fermi level.", "The resistivity times λ is 34.9 × 10⁻¹⁶ Ω m² along b, 90.6 along c and 202 along a, with a harmonic mean of 67.2."]}, "run_times": {"this_property": ["r²SCAN single point with band energies, 20 runs (10 atoms, 360 k-points): from 8 s (bands at 280 k-points) to 36 s (bands at 1,832 k-points) on 16 vCPUs (AMD EPYC), summing to 6.8 min.", "BoltzTraP2, band interpolation and Boltzmann transport, 4 runs (10 atoms, 4 bands): from 4 s (115 irreducible k-points) to 21 s (1,850 irreducible k-points) on 4 vCPUs (AMD EPYC), summing to 37 s.", "BoltzTraP2, band interpolation and Boltzmann transport, 2 runs (10 atoms, 4 bands): 69 s (5,203 irreducible k-points) and 15 min (14,656 irreducible k-points) on 32 vCPUs.", "Together these used 10 vCPU-hours."]}}